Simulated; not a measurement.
{"material": "amorphous Sc₀.₈Ca₀.₂O₁.₄ on In₂AsP", "family": "amorphous insulators on silicon, germanium and other cubic channels", "design": {"channel": "In2AsP", "host": "Sc", "guest": "Ca", "share": 0.2, "nitrogen": 0}, "what": "one periodic stack of amorphous Sc₀.₈Ca₀.₂O₁.₄ and In₂AsP(001), with two interfaces", "formula": "Ca13In48Sc52As20O103P20", "method": "A stack is periodic, with two abrupt interfaces on In₂AsP(001), and has no native oxide, interlayer, hydrogen or fixed charge. Both of the channel's faces end in In. The insulator has just enough extra anions to take the electrons of the faces' cut bonds. The channel is an unstrained, ordered cell of eight atoms, and not a random alloy. The insulator was melted and quenched between the faces by the learned potential PET-MAD, with every mass set to 25 u, under restraints that keep the channel whole, its back bonds free of anions, the anions apart and the film unpolarised. Then r²SCAN relaxed it for up to about eight steps at one k-point, with the channel's inner planes held, and lined up the two sides by the potentials at their atoms. The insulator's edges are medians over 6 cells of the glass alone, which PET-MAD quenched and r²SCAN relaxed. They are from PBE0 with 1/ε∞ of exact exchange, in one snapshot of PET-MAD's zero-point and 300 K vibrations. The channel's edges are HSE06's at r²SCAN's lattice, with the valence edge raised as spin–orbit coupling raises r²SCAN's. The code is our DFT code, but for the channel's lattice and spin–orbit shift and the glass's ε∞, which are VASP's.", "check_against_measurements": {"summary": "This method failed its check, against internal photoemission from one group on 12 channels and photoemission from seven groups on silicon. Between channels, a change in the insulator's conduction edge over the channel's valence edge was 0.68 eV off (root mean square), where 0.5 was allowed and predicting no change gives 0.70. A change of insulator was 0.69 eV off for electrons, against 0.64, and 0.87 for holes, against 0.92. Without silica, both were about twice as far off as predicting no change. Against internal photoemission, the conduction edges of insulators other than silica lay 0.5 eV too low on silicon, on average, and 0.5 eV too high on germanium. Barriers for holes were 0.7 eV too high on average, and Al₂O₃'s and HfO₂'s on silicon 0.9 to 2.3 eV too high. Nine of the alloy channels weren't compared, SiGe among them. The channel's gap, which the barrier for electrons subtracts, is unchecked, as are the density, the permittivity and the bonds.", "properties": {}}, "caveats": ["The potential feels no long-range field, and it sets where the ions near the interface end up, and so the interface's dipole. Melting eight pairs again in r²SCAN moved their mean barriers by up to 0.7 eV, and the standard errors leave that out.", "A stack has a gap if r²SCAN gives it over 0.3 eV at its one k-point. The others are averaged in, and the mean is unsound if they are the majority.", "By our own rule, a cell is partly crystallised if its cations' strongest Bragg peak is over half a perfect crystal's. Glassy ones have 0.15 to 0.4 of it, and some lie between.", "The hybrid's gaps of these glasses can miss those of real films by about 2 eV either way. Silica's is 9.9 eV against a measured 8.9 (Afanas'ev and Stesmans, 2000)."], "this_stack": {"electron_barrier_ev": 2.944, "hole_barrier_ev": 2.183, "r2scan_gap_at_one_k_point_ev": 1.473}, "mean_of_all_stacks": {"electron_barrier_ev": 2.957, "hole_barrier_ev": 2.17, "percent_with_a_gap": 100.0}, "partly_crystallised": false, "strongest_bragg_peak_of_the_cations": 0.186, "mean_atom_of_the_channel_faces": {"bonds_to_insulator_anions": 2.375, "bonds_to_insulator_cations": 0.25, "bonds_along_the_face": 0.0, "share_with_under_four_bonds": 0.062}, "largest_force_left_ev_angstrom": 0.27, "quench_ps": 13.8, "structure_from_learned_potential": {"lattice_angstrom": [[12.012, 0.0, 0.0], [0.0, 12.012, 0.0], [0.0, 0.0, 34.884]], "sites_fractional": [["In", 0.027, 0.0226, 0.4339], ["In", 0.2402, 0.2572, 0.4352], ["In", 0.9818, 0.499, 0.4399], ["In", 0.2158, 0.74, 0.431], ["In", 0.534, 0.04, 0.4327], ["In", 0.7577, 0.263, 0.4167], ["In", 0.539, 0.5311, 0.4401], ["In", 0.7626, 0.7597, 0.4273], ["P", 0.1241, 0.3885, 0.393], ["As", 0.3762, 0.1342, 0.3917], ["P", 0.1276, 0.8839, 0.3872], ["As", 0.3811, 0.6296, 0.3942], ["P", 0.6215, 0.3932, 0.3851], ["As", 0.8922, 0.1242, 0.3831], ["P", 0.6287, 0.8865, 0.3902], ["As", 0.8816, 0.6242, 0.3867], ["In", 0.0148, 0.2605, 0.3444], ["In", 0.253, 0.0053, 0.3447], ["In", 0.0083, 0.7543, 0.3441], ["In", 0.2508, 0.505, 0.3471], ["In", 0.5059, 0.2557, 0.3448], ["In", 0.7504, 0.004, 0.3438], ["In", 0.5053, 0.7529, 0.3464], ["In", 0.7491, 0.5057, 0.3426], ["P", 0.125, 0.125, 0.3013], ["As", 0.375, 0.375, 0.3013], ["P", 0.125, 0.625, 0.3013], ["As", 0.375, 0.875, 0.3013], ["P", 0.625, 0.125, 0.3013], ["As", 0.875, 0.375, 0.3013], ["P", 0.625, 0.625, 0.3013], ["As", 0.875, 0.875, 0.3013], ["In", 0.004, 0.0, 0.2582], ["In", 0.246, 0.25, 0.2582], ["In", 0.004, 0.5, 0.2582], ["In", 0.246, 0.75, 0.2582], ["In", 0.504, 0.0, 0.2582], ["In", 0.746, 0.25, 0.2582], ["In", 0.504, 0.5, 0.2582], ["In", 0.746, 0.75, 0.2582], ["P", 0.125, 0.375, 0.2152], ["As", 0.375, 0.125, 0.2152], ["P", 0.125, 0.875, 0.2152], ["As", 0.375, 0.625, 0.2152], ["P", 0.625, 0.375, 0.2152], ["As", 0.875, 0.125, 0.2152], ["P", 0.625, 0.875, 0.2152], ["As", 0.875, 0.625, 0.2152], ["In", 0.004, 0.25, 0.1722], ["In", 0.246, 0.0, 0.1722], ["In", 0.004, 0.75, 0.1722], ["In", 0.246, 0.5, 0.1722], ["In", 0.504, 0.25, 0.1722], ["In", 0.746, 0.0, 0.1722], ["In", 0.504, 0.75, 0.1722], ["In", 0.746, 0.5, 0.1722], ["P", 0.125, 0.125, 0.1291], ["As", 0.375, 0.375, 0.1291], ["P", 0.125, 0.625, 0.1291], ["As", 0.375, 0.875, 0.1291], ["P", 0.625, 0.125, 0.1291], ["As", 0.875, 0.375, 0.1291], ["P", 0.625, 0.625, 0.1291], ["As", 0.875, 0.875, 0.1291], ["In", 1.0, 0.0059, 0.0839], ["In", 0.2544, 0.239, 0.0842], ["In", 0.0127, 0.4912, 0.085], ["In", 0.2478, 0.7455, 0.0854], ["In", 0.5046, 0.9995, 0.086], ["In", 0.7482, 0.2537, 0.0836], ["In", 0.5098, 0.4942, 0.0861], ["In", 0.7479, 0.7506, 0.0862], ["P", 0.1364, 0.3691, 0.0393], ["As", 0.3963, 0.1307, 0.04], ["P", 0.119, 0.87, 0.0417], ["As", 0.3898, 0.6241, 0.0438], ["P", 0.6351, 0.3874, 0.035], ["As", 0.8782, 0.1386, 0.0366], ["P", 0.6236, 0.8691, 0.0425], ["As", 0.8916, 0.632, 0.0423], ["In", 0.008, 0.2738, 0.9891], ["In", 0.2785, 0.9706, 0.0105], ["In", 0.031, 0.7294, 0.9937], ["In", 0.2838, 0.4839, 0.0006], ["In", 0.5407, 0.2556, 0.9847], ["In", 0.7301, 0.009, 0.0025], ["In", 0.5098, 0.7455, 0.9939], ["In", 0.7278, 0.5599, 0.002], ["O", 0.3544, 0.8257, 0.8981], ["Ca", 0.0604, 0.2457, 0.8074], ["Sc", 0.5978, 0.0511, 0.6157], ["Sc", 0.6029, 0.2858, 0.5773], ["O", 0.6717, 0.6862, 0.9668], ["Sc", 0.3051, 0.7179, 0.6141], ["Sc", 0.2352, 0.555, 0.7626], ["O", 0.6718, 0.2562, 0.8388], ["O", 0.6395, 0.6672, 0.4575], ["Sc", 0.0458, 0.5041, 0.8322], ["O", 0.9446, 0.0269, 0.6065], ["O", 0.7059, 0.5268, 0.5385], ["Sc", 0.1808, 0.7448, 0.6967], ["Sc", 0.7062, 0.1223, 0.5023], ["O", 0.1196, 0.068, 0.7856], ["O", 0.5247, 0.9798, 0.4893], ["O", 0.8727, 0.077, 0.4713], ["Sc", 0.5852, 0.3368, 0.8782], ["O", 0.7815, 0.8139, 0.6945], ["Sc", 0.2584, 0.7238, 0.8522], ["O", 0.5621, 0.2074, 0.5213], ["O", 0.3807, 0.8085, 0.8203], ["O", 0.763, 0.7494, 0.8027], ["Sc", 0.2791, 0.6164, 0.5153], ["O", 0.1161, 0.8992, 0.6826], ["Ca", 0.004, 0.7651, 0.7936], ["Sc", 0.8357, 0.2227, 0.846], ["Sc", 0.0053, 0.7698, 0.8888], ["Sc", 0.2538, 0.4803, 0.646], ["Ca", 0.1259, 0.9713, 0.624], ["O", 0.3916, 0.3424, 0.9765], ["O", 0.6609, 0.4012, 0.6145], ["O", 0.4187, 0.1182, 0.809], ["Sc", 0.7674, 0.8852, 0.8332], ["O", 0.6595, 0.1499, 0.4479], ["O", 0.615, 0.948, 0.8468], ["Sc", 0.3221, 0.3461, 0.9257], ["O", 0.2596, 0.4914, 0.9404], ["O", 0.4874, 0.084, 0.6584], ["O", 0.9274, 0.9375, 0.8193], ["Sc", 0.9454, 0.831, 0.6891], ["O", 0.9719, 0.288, 0.5918], ["O", 0.0609, 0.3655, 0.6737], ["O", 0.8726, 0.3546, 0.454], ["Sc", 0.1422, 0.3548, 0.7237], ["O", 0.3211, 0.7941, 0.6648], ["Sc", 0.3422, 0.8265, 0.7661], ["O", 0.2943, 0.0509, 0.5326], ["Sc", 0.0953, 0.2729, 0.6286], ["Sc", 0.3414, 0.164, 0.8586], ["O", 0.2268, 0.0418, 0.8687], ["Ca", 0.6017, 0.0976, 0.81], ["O", 0.3652, 0.6538, 0.5602], ["O", 0.844, 0.7915, 0.4809], ["O", 0.3752, 0.6026, 0.8685], ["Sc", 0.0478, 0.3071, 0.8964], ["O", 0.9904, 0.8224, 0.5468], ["Sc", 0.1325, 0.9631, 0.7376], ["O", 0.5485, 0.7845, 0.6663], ["O", 0.524, 0.5308, 0.6949], ["O", 0.0031, 0.1571, 0.9437], ["O", 0.7904, 0.9508, 0.9492], ["O", 0.5655, 0.9084, 0.9249], ["O", 0.8234, 0.8047, 0.884], ["O", 0.0954, 0.427, 0.7742], ["O", 0.056, 0.9011, 0.4783], ["O", 0.1914, 0.82, 0.5878], ["O", 0.1291, 0.4506, 0.8777], ["O", 0.4571, 0.0838, 0.8966], ["Sc", 0.7043, 0.8127, 0.9256], ["O", 0.7098, 0.1585, 0.5933], ["Sc", 0.5127, 0.6003, 0.8977], ["Sc", 0.9005, 0.0426, 0.9158], ["Sc", 0.0443, 0.4384, 0.564], ["O", 0.4861, 0.8108, 0.7381], ["O", 0.0514, 0.3462, 0.5161], ["Sc", 0.5224, 0.5834, 0.5527], ["Sc", 0.8743, 0.879, 0.592], ["O", 0.882, 0.1846, 0.7937], ["O", 0.3811, 0.5826, 0.6394], ["O", 0.9464, 0.5485, 0.5916], ["O", 0.9587, 0.6367, 0.8464], ["Ca", 0.9644, 0.5591, 0.6598], ["O", 0.1663, 0.6882, 0.9012], ["Sc", 0.7525, 0.5403, 0.5987], ["Sc", 0.6528, 0.8665, 0.5584], ["O", 0.3671, 0.8434, 0.9773], ["O", 0.6058, 0.7277, 0.8799], ["O", 0.768, 0.9842, 0.5368], ["Sc", 0.6188, 0.0817, 0.9157], ["Sc", 0.9953, 0.7051, 0.4986], ["Ca", 0.4092, 0.3923, 0.722], ["O", 0.2381, 0.4773, 0.705], ["Sc", 0.92, 0.9579, 0.5085], ["Sc", 0.4474, 0.6824, 0.6946], ["O", 0.3076, 0.6802, 0.7315], ["O", 0.3946, 0.3577, 0.6517], ["O", 0.4469, 0.6407, 0.9492], ["Sc", 0.1478, 0.0803, 0.9176], ["O", 0.2142, 0.1513, 0.6293], ["Sc", 0.3954, 0.9558, 0.93], ["Sc", 0.4539, 0.073, 0.5368], ["O", 0.2918, 0.7622, 0.4864], ["Sc", 0.5257, 0.4858, 0.6409], ["O", 0.9769, 0.6818, 0.939], ["O", 0.4134, 0.3293, 0.8772], ["Ca", 0.4869, 0.7894, 0.4796], ["Sc", 0.9565, 0.2256, 0.4911], ["Sc", 0.4733, 0.3575, 0.5036], ["Sc", 0.1016, 0.5493, 0.9296], ["Ca", 0.763, 0.6301, 0.8534], ["Sc", 0.3784, 0.1957, 0.6366], ["Ca", 0.1944, 0.8951, 0.5261], ["O", 0.7749, 0.1013, 0.8854], ["O", 0.7999, 0.2577, 0.5211], ["O", 0.7094, 0.9018, 0.6137], ["O", 0.9627, 0.7924, 0.6284], ["O", 0.4256, 0.5377, 0.4923], ["O", 0.4963, 0.4123, 0.556], ["O", 0.2438, 0.2487, 0.8202], ["Sc", 0.2863, 0.1392, 0.7759], ["Sc", 0.77, 0.418, 0.4991], ["Sc", 0.2976, 0.707, 0.9404], ["O", 0.729, 0.9813, 0.7793], ["O", 0.2053, 0.2395, 0.9096], ["Sc", 0.743, 0.6745, 0.5128], ["O", 0.1137, 0.8244, 0.8419], ["Sc", 0.0599, 0.7045, 0.5883], ["O", 0.3073, 0.9853, 0.742], ["O", 0.0941, 0.6377, 0.4569], ["O", 0.9932, 0.1076, 0.5331], ["Sc", 0.0843, 0.9901, 0.8425], ["O", 0.6186, 0.4067, 0.4752], ["O", 0.105, 0.1646, 0.4603], ["O", 0.63, 0.4938, 0.8801], ["O", 0.1146, 0.6157, 0.5381], ["O", 0.6018, 0.0935, 0.9749], ["O", 0.5847, 0.7361, 0.5287], ["O", 0.1618, 0.8137, 0.7553], ["O", 0.3256, 0.2901, 0.4861], ["O", 0.2647, 0.2465, 0.7315], ["O", 0.4758, 0.1796, 0.5906], ["Sc", 0.8835, 0.0301, 0.7745], ["O", 0.1727, 0.3963, 0.6003], ["Ca", 0.4333, 0.9333, 0.6904], ["O", 0.9459, 0.3582, 0.8496], ["O", 0.1748, 0.6415, 0.9789], ["O", 0.6049, 0.2577, 0.9267], ["Ca", 0.6775, 0.8185, 0.749], ["O", 0.0211, 0.6899, 0.7034], ["O", 0.0303, 0.9436, 0.9024], ["Ca", 0.3079, 0.4412, 0.8374], ["O", 0.2564, 0.0267, 0.9544], ["O", 0.0074, 0.1486, 0.8671], ["Sc", 0.8815, 0.1544, 0.5772], ["O", 0.7805, 0.7494, 0.563], ["O", 0.5251, 0.9656, 0.5731], ["O", 0.9605, 0.9408, 0.7344], ["O", 0.7854, 0.6101, 0.6477], ["Sc", 0.4975, 0.846, 0.8624], ["Ca", 0.187, 0.2008, 0.5245], ["O", 0.5924, 0.6098, 0.6037], ["O", 0.0148, 0.397, 0.9451], ["O", 0.1829, 0.6053, 0.815], ["O", 0.3583, 0.4681, 0.7768], ["O", 0.1627, 0.6301, 0.6332], ["Sc", 0.6983, 0.7557, 0.6498], ["O", 0.8842, 0.5668, 0.4908]]}, "structure_after_r2scan": {"lattice_angstrom": [[12.012, 0.0, 0.0], [0.0, 12.012, 0.0], [0.0, 0.0, 34.884]], "sites_fractional": [["In", 0.0095, 0.0081, 0.4356], ["In", 0.2208, 0.2447, 0.4367], ["In", 0.9678, 0.4847, 0.4439], ["In", 0.1951, 0.7346, 0.4335], ["In", 0.5227, 0.0291, 0.4317], ["In", 0.7432, 0.2551, 0.4161], ["In", 0.5205, 0.5219, 0.4411], ["In", 0.7467, 0.7478, 0.4287], ["P", 0.114, 0.383, 0.3944], ["As", 0.3658, 0.13, 0.3923], ["P", 0.118, 0.8793, 0.3879], ["As", 0.369, 0.6299, 0.3958], ["P", 0.6118, 0.3905, 0.385], ["As", 0.8841, 0.1206, 0.3839], ["P", 0.6229, 0.8802, 0.3895], ["As", 0.8759, 0.6173, 0.3893], ["In", 0.0092, 0.2551, 0.345], ["In", 0.2477, 1.0, 0.3452], ["In", 0.0007, 0.7471, 0.3448], ["In", 0.2455, 0.5003, 0.3484], ["In", 0.4998, 0.25, 0.3452], ["In", 0.7466, 0.0002, 0.344], ["In", 0.4988, 0.7473, 0.3468], ["In", 0.7452, 0.5016, 0.3434], ["P", 0.125, 0.125, 0.3013], ["As", 0.375, 0.375, 0.3013], ["P", 0.125, 0.625, 0.3013], ["As", 0.375, 0.875, 0.3013], ["P", 0.625, 0.125, 0.3013], ["As", 0.875, 0.375, 0.3013], ["P", 0.625, 0.625, 0.3013], ["As", 0.875, 0.875, 0.3013], ["In", 0.004, 0.0, 0.2582], ["In", 0.246, 0.25, 0.2582], ["In", 0.004, 0.5, 0.2582], ["In", 0.246, 0.75, 0.2582], ["In", 0.504, 0.0, 0.2582], ["In", 0.746, 0.25, 0.2582], ["In", 0.504, 0.5, 0.2582], ["In", 0.746, 0.75, 0.2582], ["P", 0.125, 0.375, 0.2152], ["As", 0.375, 0.125, 0.2152], ["P", 0.125, 0.875, 0.2152], ["As", 0.375, 0.625, 0.2152], ["P", 0.625, 0.375, 0.2152], ["As", 0.875, 0.125, 0.2152], ["P", 0.625, 0.875, 0.2152], ["As", 0.875, 0.625, 0.2152], ["In", 0.004, 0.25, 0.1722], ["In", 0.246, 0.0, 0.1722], ["In", 0.004, 0.75, 0.1722], ["In", 0.246, 0.5, 0.1722], ["In", 0.504, 0.25, 0.1722], ["In", 0.746, 0.0, 0.1722], ["In", 0.504, 0.75, 0.1722], ["In", 0.746, 0.5, 0.1722], ["P", 0.125, 0.125, 0.1291], ["As", 0.375, 0.375, 0.1291], ["P", 0.125, 0.625, 0.1291], ["As", 0.375, 0.875, 0.1291], ["P", 0.625, 0.125, 0.1291], ["As", 0.875, 0.375, 0.1291], ["P", 0.625, 0.625, 0.1291], ["As", 0.875, 0.875, 0.1291], ["In", 0.0017, 0.0035, 0.0825], ["In", 0.2501, 0.2445, 0.0829], ["In", 0.0121, 0.4894, 0.084], ["In", 0.2418, 0.7509, 0.0861], ["In", 0.5079, 0.9957, 0.0862], ["In", 0.7492, 0.2512, 0.0833], ["In", 0.5084, 0.4948, 0.0871], ["In", 0.7488, 0.7504, 0.0862], ["P", 0.1341, 0.3714, 0.0377], ["As", 0.3932, 0.1248, 0.0416], ["P", 0.1229, 0.8675, 0.038], ["As", 0.3726, 0.616, 0.0491], ["P", 0.6288, 0.3841, 0.0375], ["As", 0.8744, 0.1314, 0.0366], ["P", 0.62, 0.8623, 0.0429], ["As", 0.8934, 0.6341, 0.0419], ["In", 0.0081, 0.2594, 0.99], ["In", 0.2906, 0.9623, 0.0067], ["In", 0.0412, 0.7135, 0.9911], ["In", 0.289, 0.4897, 0.995], ["In", 0.5183, 0.252, 0.9911], ["In", 0.7216, 0.004, 0.0018], ["In", 0.4934, 0.727, 0.0004], ["In", 0.7271, 0.5521, 0.0054], ["O", 0.3519, 0.8028, 0.8977], ["Ca", 0.0213, 0.2242, 0.8052], ["Sc", 0.5654, 0.0345, 0.6153], ["Sc", 0.5726, 0.2696, 0.5774], ["O", 0.6494, 0.6617, 0.9671], ["Sc", 0.2715, 0.7023, 0.6139], ["Sc", 0.1976, 0.5326, 0.7597], ["O", 0.6365, 0.2031, 0.8575], ["O", 0.6218, 0.6575, 0.4586], ["Sc", 0.0082, 0.4757, 0.8317], ["O", 0.9138, 0.0167, 0.6068], ["O", 0.6837, 0.5114, 0.5392], ["Sc", 0.142, 0.7205, 0.6936], ["Sc", 0.6774, 0.1075, 0.5016], ["O", 0.0793, 0.0456, 0.7856], ["O", 0.5175, 0.9727, 0.4895], ["O", 0.8551, 0.0579, 0.4702], ["Sc", 0.5505, 0.3284, 0.8776], ["O", 0.7386, 0.7975, 0.6949], ["Sc", 0.1947, 0.7074, 0.8421], ["O", 0.5384, 0.1974, 0.5213], ["O", 0.3367, 0.7525, 0.8162], ["O", 0.746, 0.7241, 0.8037], ["Sc", 0.2494, 0.6042, 0.5142], ["O", 0.072, 0.8773, 0.6854], ["Ca", 0.946, 0.7513, 0.7918], ["Sc", 0.8126, 0.1915, 0.8524], ["Sc", 0.9769, 0.7492, 0.8899], ["Sc", 0.2206, 0.4615, 0.6454], ["Ca", 0.0884, 0.9519, 0.6265], ["O", 0.3648, 0.3343, 0.9829], ["O", 0.6286, 0.3836, 0.6157], ["O", 0.3818, 0.1011, 0.8057], ["Sc", 0.7285, 0.8567, 0.8354], ["O", 0.6431, 0.1439, 0.4472], ["O", 0.5616, 0.8723, 0.8405], ["Sc", 0.3285, 0.3147, 0.9264], ["O", 0.2557, 0.4651, 0.9319], ["O", 0.4498, 0.0646, 0.657], ["O", 0.8854, 0.9262, 0.8232], ["Sc", 0.9045, 0.8054, 0.6907], ["O", 0.9369, 0.2762, 0.5894], ["O", 0.0192, 0.3385, 0.6729], ["O", 0.8521, 0.3431, 0.4552], ["Sc", 0.1034, 0.331, 0.7219], ["O", 0.2824, 0.7797, 0.6645], ["Sc", 0.3073, 0.7976, 0.7627], ["O", 0.2696, 0.0374, 0.5318], ["Sc", 0.0578, 0.2536, 0.6267], ["Sc", 0.3112, 0.1464, 0.8564], ["O", 0.1996, 0.0195, 0.8653], ["Ca", 0.5476, 0.0494, 0.8229], ["O", 0.3333, 0.6378, 0.5604], ["O", 0.8207, 0.7796, 0.4832], ["O", 0.4076, 0.597, 0.882], ["Sc", 0.0372, 0.2802, 0.896], ["O", 0.9596, 0.8074, 0.5482], ["Sc", 0.0926, 0.9303, 0.7407], ["O", 0.5085, 0.7655, 0.663], ["O", 0.4883, 0.5088, 0.6938], ["O", 0.0068, 0.1335, 0.9468], ["O", 0.807, 0.9174, 0.9587], ["O", 0.5811, 0.9277, 0.9297], ["O", 0.8085, 0.79, 0.8863], ["O", 0.0561, 0.4001, 0.7728], ["O", 0.0345, 0.8798, 0.4793], ["O", 0.1583, 0.8057, 0.5893], ["O", 0.1035, 0.4247, 0.8748], ["O", 0.4485, 0.0694, 0.8889], ["Sc", 0.696, 0.8082, 0.9299], ["O", 0.6776, 0.1431, 0.5935], ["Sc", 0.5425, 0.5785, 0.9171], ["Sc", 0.8959, 0.0189, 0.9232], ["Sc", 0.0128, 0.4257, 0.5634], ["O", 0.4531, 0.7855, 0.7363], ["O", 0.0257, 0.3348, 0.5147], ["Sc", 0.4905, 0.572, 0.5521], ["Sc", 0.842, 0.8686, 0.5925], ["O", 0.8426, 0.161, 0.7984], ["O", 0.3467, 0.5661, 0.6394], ["O", 0.9174, 0.5354, 0.5926], ["O", 0.9321, 0.6109, 0.8495], ["Ca", 0.9281, 0.5346, 0.6598], ["O", 0.1524, 0.6574, 0.8942], ["Sc", 0.7184, 0.5226, 0.5995], ["Sc", 0.6251, 0.8565, 0.5567], ["O", 0.3952, 0.8512, 0.9783], ["O", 0.606, 0.7061, 0.8905], ["O", 0.7472, 0.9749, 0.5381], ["Sc", 0.6044, 0.0989, 0.9148], ["Sc", 0.9742, 0.6945, 0.4998], ["Ca", 0.373, 0.3693, 0.7205], ["O", 0.2001, 0.4527, 0.7038], ["Sc", 0.8961, 0.9421, 0.509], ["Sc", 0.4127, 0.6603, 0.6924], ["O", 0.271, 0.6555, 0.728], ["O", 0.3584, 0.3388, 0.6505], ["O", 0.4269, 0.6036, 0.9608], ["Sc", 0.1447, 0.0542, 0.918], ["O", 0.1785, 0.1332, 0.6278], ["Sc", 0.4078, 0.9356, 0.9247], ["Sc", 0.4282, 0.0639, 0.5361], ["O", 0.2723, 0.754, 0.4884], ["Sc", 0.4899, 0.4655, 0.6396], ["O", 0.9725, 0.6587, 0.9395], ["O", 0.3848, 0.3113, 0.8701], ["Ca", 0.4658, 0.7798, 0.4788], ["Sc", 0.933, 0.2097, 0.4909], ["Sc", 0.4481, 0.3476, 0.5039], ["Sc", 0.0918, 0.5216, 0.9265], ["Ca", 0.7459, 0.6072, 0.8576], ["Sc", 0.3423, 0.1764, 0.6347], ["Ca", 0.1707, 0.8815, 0.5284], ["O", 0.7649, 0.0753, 0.8951], ["O", 0.7756, 0.2396, 0.5207], ["O", 0.6751, 0.8897, 0.6134], ["O", 0.9288, 0.7818, 0.6295], ["O", 0.401, 0.5255, 0.4933], ["O", 0.4687, 0.3998, 0.5568], ["O", 0.2037, 0.2267, 0.8193], ["Sc", 0.2466, 0.1144, 0.7743], ["Sc", 0.7465, 0.4029, 0.4995], ["Sc", 0.3029, 0.6535, 0.9239], ["O", 0.6882, 0.9588, 0.7845], ["O", 0.201, 0.2161, 0.908], ["Sc", 0.7193, 0.6602, 0.5141], ["O", 0.0655, 0.8062, 0.8398], ["Sc", 0.0246, 0.6888, 0.5898], ["O", 0.2666, 0.9579, 0.7425], ["O", 0.0858, 0.6225, 0.4612], ["O", 0.9694, 0.093, 0.5329], ["Sc", 0.0469, 0.9769, 0.8434], ["O", 0.5952, 0.3959, 0.4758], ["O", 0.0865, 0.1513, 0.4614], ["O", 0.6305, 0.4701, 0.8863], ["O", 0.0866, 0.6035, 0.54], ["O", 0.6289, 0.1236, 0.9734], ["O", 0.5574, 0.7227, 0.5286], ["O", 0.1273, 0.7811, 0.758], ["O", 0.3024, 0.2748, 0.4883], ["O", 0.2247, 0.2232, 0.7307], ["O", 0.4438, 0.1645, 0.5893], ["Sc", 0.8407, 0.0083, 0.7772], ["O", 0.1375, 0.3808, 0.6005], ["Ca", 0.3981, 0.9128, 0.6892], ["O", 0.9178, 0.3316, 0.8515], ["O", 0.1753, 0.6171, 0.9727], ["O", 0.5207, 0.2713, 0.9297], ["Ca", 0.6416, 0.7991, 0.751], ["O", 0.9825, 0.6647, 0.7033], ["O", 0.0196, 0.9213, 0.9046], ["Ca", 0.266, 0.4073, 0.8341], ["O", 0.2693, 0.0122, 0.9501], ["O", 0.9818, 0.1269, 0.869], ["Sc", 0.8484, 0.1389, 0.5753], ["O", 0.7486, 0.7385, 0.5641], ["O", 0.496, 0.9526, 0.5714], ["O", 0.9195, 0.8969, 0.7418], ["O", 0.7534, 0.5959, 0.6477], ["Sc", 0.46, 0.7528, 0.8575], ["Ca", 0.1613, 0.1866, 0.525], ["O", 0.5605, 0.5921, 0.6037], ["O", 0.0065, 0.3736, 0.9441], ["O", 0.1473, 0.572, 0.8136], ["O", 0.3204, 0.446, 0.7746], ["O", 0.1287, 0.6163, 0.6356], ["Sc", 0.6608, 0.74, 0.6483], ["O", 0.8649, 0.5542, 0.4925]]}, "definitions": "The barrier for holes is the channel's valence edge less the insulator's, and that for electrons is the insulator's conduction edge less the channel's. By our own rule, the glass's valence edge passes over one filled level for every 20 anions, which in oxides usually puts it 0.2 to 0.7 eV under the highest, and with nitrogen can put it further. Its conduction edge passes over up to as many empty levels that are spread over fewer than ten atoms.", "run_times": ["r²SCAN and HSE06 on the channel's crystal in our DFT code (8 atoms): 118 s on 16 vCPUs (AMD EPYC).", "melt, quench and vibrations of the glass with PET-MAD, 6 runs (108 atoms): 1,023 to 1,347 s each on 4 vCPUs (Intel Xeon).", "r²SCAN relaxation of the glass in our DFT code, 6 runs (108 atoms): 122 to 393 s each on 16 vCPUs (Intel Xeon).", "levels of the glass in our DFT code, once with HSE06 and twice with dielectric-dependent PBE0, 6 runs (108 atoms): 282 to 488 s each on 16 vCPUs (AMD EPYC, Intel Xeon).", "melt and quench of the insulator on the channel with PET-MAD, 10 runs (256 atoms): 795 to 1,354 s each on 16 vCPUs (Intel Xeon).", "r²SCAN relaxation of the stack in our DFT code, 10 runs (256 atoms): 349 to 762 s each on 16 vCPUs (Intel Xeon)."]}